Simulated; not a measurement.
{"material": "amorphous SiO₂/largely crystalline HfO₂ with an oxide layer of 75% Tl and 25% Ti", "family": "dipole layers between amorphous silica and largely crystalline hafnia", "design": {"dopant": "Tl", "codopant": "Ti", "share": 25}, "added_cations_1e14_per_cm2": {"Ti": 1.81, "Tl": 5.44}, "method": "Learned potentials made this structure. NEP89 quenched the two films, and PET-MAD relaxed them, and then, with every mass set to 25 u, melted the middle of the stack at 5000 K, held it at 3200 K for 4.5 ps, cooled it to 1400 K in 9 ps and then to 100 K, and relaxed it. r²SCAN at 500 eV (PAW, Γ point, dipole correction) then relaxed it for up to 12 steps, towards 0.12 eV/Å. Atoms tagged 0 stayed where the potentials put them, and those tagged 2 moved as one body. The undoped stacks' and crystalline oxides' values were calculated beforehand in the DFT code, with the same PAW files. A threshold shift is the vacuum step of a blank, which is the same stack with a layer of HfO₂, less this stack's.", "check_against_measurements": "This method missed its check: for six elements, differences between mean shifts were 0.32 V off, where 0.25 was allowed and predicting no change gives 0.44. That supports a large change's direction, and not its size. The other quantities are unchecked. Measured with Ti alone, in other stacks: about +0.25 V for 1 nm of its oxide (Maeng et al., Applied Physics Letters 96, 082905, 2010). No measured shift was compared for Tl.", "limits": "There is no silicon channel, gate metal or fixed charge, and the layer was put at the interface by hand. The potentials have no explicit long-range electrostatics. PET-MAD's energies favour large dipoles more than r²SCAN's do, so it probably exaggerates differences between layers. The slab's free faces can set its gap. The melt's height is fixed by an assumed volume for each oxide, which the added thickness mostly repeats.", "note": "This is one small glass. Its step scatters from glass to glass by 0.6 to 1.2 V, depending on the layer, so only the mean of many is a prediction. A state's shares are as the DFT code divides it among the atoms, and another division would give other shares.", "zero_of_the_shifts": "The blank only adds HfO₂ to HfO₂, which should shift nothing, yet its vacuum step lies 0.26 ± 0.05 V from that of the stack with no layer, for an unknown cause. So the zero of these shifts is unsure by about that much, and those from the blank were mostly more negative than the measured ones.", "threshold_shift_of_all_cells_V": {"mean": -0.962, "standard_error": 0.072, "cells": 125, "mean_from_the_stack_with_no_layer": -0.69}, "r2SCAN": {"vacuum_step_hafnia_less_silica_eV": 0.353, "slab_gap_eV": 3.284, "highest_filled_state_shares": {"Si": 0.01, "O": 0.68, "Hf": 0.03, "Ti": 0.0, "Tl": 0.27}, "lowest_empty_state_shares": {"Si": 0.0, "O": 0.22, "Hf": 0.03, "Ti": 0.64, "Tl": 0.11}, "threshold_shift_V": -2.495, "largest_force_left_eV_per_angstrom": 0.497, "dopants": {"Ti": {"effective_coordination_number": 4.83, "oxygen_bond_angstrom": 1.896, "share_of_its_oxygens_on_Si": 0.2, "share_of_its_oxygens_on_Hf": 0.8}, "Tl": {"effective_coordination_number": 3.1, "oxygen_bond_angstrom": 2.643, "share_of_its_oxygens_on_Si": 0.71, "share_of_its_oxygens_on_Hf": 0.47}}, "Si_O_Si_bridges": 43, "oxygens_on_one_Si": 10, "O_O_bonds": 0}, "structure_from_the_learned_potentials": {"cell_angstrom": [10.5, 10.5, 29.0], "elements": "Si Si O O O Si O Si Si O O Si O O Si O O O O O O Si O O Si Si Si Si O O O Si O O O O Si O Si O O O O O Si O O O Si O O Si O Si O O Si O O O Si O Si O O O O O Si O Si O Hf O Hf O O O O O O O O O Hf Hf Hf Hf O O O O O O O Hf Hf Hf O O O O O Hf Hf O O O O Hf O Hf O O O Hf O Hf Hf O Hf O O Hf O O O O Hf Hf Hf O Hf O O O O O Hf O Hf O O O Ti O Tl O Tl O O O Tl Tl Ti Tl O Tl O", "tags": "110100111011100001001011010000100110001000000011011111000101111100111011111111111121212121222112112221222221222212122122121212212121112121111222111111111111111", "positions_angstrom": [[9.008, 8.258, 13.181], [5.681, 7.485, 9.548], [6.332, 1.3, 5.219], [6.354, 7.847, 10.955], [5.314, 8.679, 8.427], [4.929, 1.329, 6.073], [6.575, 0.954, 10.973], [8.5, 4.352, 10.518], [2.913, 2.499, 12.493], [9.841, 3.925, 6.946], [7.676, 5.554, 11.167], [8.733, 0.582, 14.253], [9.331, 8.073, 16.387], [1.359, 10.039, 5.466], [8.41, 9.022, 7.413], [3.289, 8.158, 5.646], [5.456, 6.79, 6.442], [10.118, 4.642, 10.682], [3.045, 9.826, 7.659], [9.927, 9.384, 6.984], [4.366, 6.576, 9.995], [8.284, 3.799, 7.408], [1.729, 3.101, 11.459], [10.111, 1.11, 14.905], [10.483, 0.13, 6.111], [0.121, 7.57, 15.579], [7.74, 1.018, 5.994], [6.879, 6.454, 7.137], [4.402, 2.863, 6.153], [0.426, 1.409, 6.981], [4.236, 2.211, 11.507], [3.821, 6.833, 6.425], [3.861, 0.31, 5.383], [5.49, 5.99, 12.746], [8.652, 1.125, 12.759], [8.003, 7.577, 6.808], [0.567, 2.962, 7.372], [3.082, 6.84, 7.904], [1.013, 3.908, 10.246], [7.867, 2.301, 6.98], [8.279, 9.181, 9.005], [9.19, 0.723, 5.24], [6.716, 6.516, 8.756], [3.444, 5.372, 5.799], [4.472, 10.071, 8.432], [1.948, 3.514, 6.798], [8.619, 9.485, 14.135], [4.278, 0.03, 9.97], [2.856, 9.693, 6.028], [7.763, 7.251, 13.125], [8.154, 2.999, 11.29], [3.352, 5.729, 9.084], [9.152, 0.615, 10.335], [8.104, 1.393, 11.301], [8.104, 3.951, 9.0], [0.556, 2.949, 8.99], [3.469, 4.04, 6.748], [10.256, 7.489, 13.913], [7.447, 10.14, 6.775], [1.322, 8.616, 15.729], [6.738, 6.625, 12.037], [4.782, 10.333, 12.544], [3.845, 0.198, 13.878], [9.289, 8.788, 11.653], [3.98, 4.497, 8.253], [5.157, 0.792, 7.606], [2.007, 5.181, 9.807], [0.363, 9.029, 9.645], [4.992, 0.776, 11.258], [7.414, 4.981, 6.712], [9.43, 9.505, 10.17], [3.58, 9.383, 14.694], [9.039, 3.842, 18.467], [1.47, 3.349, 15.799], [7.462, 1.024, 19.664], [6.005, 3.27, 16.326], [0.58, 2.935, 18.097], [5.255, 3.069, 20.07], [9.118, 7.736, 19.962], [0.106, 0.414, 17.602], [5.593, 8.039, 20.197], [9.252, 2.69, 20.077], [2.148, 9.655, 23.772], [7.526, 5.115, 18.661], [2.146, 2.971, 22.247], [1.546, 4.805, 17.366], [5.646, 8.22, 22.252], [9.11, 9.214, 18.114], [3.896, 6.816, 21.766], [5.638, 0.343, 19.74], [9.148, 9.651, 23.777], [7.396, 9.338, 21.96], [2.146, 1.595, 23.719], [0.578, 8.497, 18.307], [4.211, 2.162, 17.819], [3.898, 0.306, 23.344], [2.048, 9.631, 17.279], [3.502, 2.64, 15.898], [2.147, 6.845, 23.722], [0.397, 9.338, 21.956], [0.399, 6.818, 21.765], [7.745, 0.363, 17.616], [0.396, 4.088, 21.954], [5.646, 2.972, 22.247], [7.398, 0.304, 23.345], [2.144, 4.403, 23.773], [7.395, 6.818, 21.766], [2.282, 6.017, 18.813], [3.895, 1.567, 21.763], [7.397, 5.555, 23.345], [0.399, 1.566, 21.761], [9.147, 2.971, 22.246], [10.328, 5.395, 18.571], [5.648, 4.4, 23.776], [9.254, 0.044, 19.782], [3.896, 5.555, 23.348], [7.398, 1.567, 21.762], [7.13, 6.9, 19.534], [0.397, 5.554, 23.344], [9.147, 6.842, 23.72], [0.59, 1.4, 19.586], [3.897, 4.089, 21.959], [2.174, 8.086, 20.25], [9.147, 8.221, 22.251], [2.263, 0.268, 19.119], [3.9, 9.341, 21.955], [9.147, 1.591, 23.715], [0.709, 6.061, 15.975], [2.148, 8.221, 22.25], [3.933, 1.405, 19.655], [0.398, 0.306, 23.343], [5.191, 5.897, 18.847], [3.856, 7.334, 19.379], [2.221, 1.022, 16.301], [5.646, 9.649, 23.781], [3.633, 8.554, 17.83], [9.147, 4.401, 23.774], [2.163, 2.588, 20.187], [5.434, 3.963, 18.262], [7.192, 2.651, 18.478], [0.572, 7.008, 19.624], [5.648, 1.589, 23.714], [7.397, 4.089, 21.957], [5.644, 6.84, 23.722], [7.372, 2.022, 16.609], [2.549, 0.99, 13.075], [3.553, 6.957, 14.342], [7.36, 8.225, 18.158], [0.118, 4.446, 13.942], [4.56, 1.342, 14.774], [8.983, 2.945, 16.6], [3.223, 3.469, 13.727], [6.023, 9.043, 16.152], [6.035, 3.705, 13.557], [0.47, 1.787, 16.38], [1.945, 8.853, 11.531], [7.433, 1.126, 15.015], [0.368, 7.119, 8.159], [3.546, 4.438, 16.994]]}, "structure_after_r2SCAN": {"cell_angstrom": [10.5, 10.5, 29.0], "elements": "Si Si O O O Si O Si Si O O Si O O Si O O O O O O Si O O Si Si Si Si O O O Si O O O O Si O Si O O O O O Si O O O Si O O Si O Si O O Si O O O Si O Si O O O O O Si O Si O Hf O Hf O O O O O O O O O Hf Hf Hf Hf O O O O O O O Hf Hf Hf O O O O O Hf Hf O O O O Hf O Hf O O O Hf O Hf Hf O Hf O O Hf O O O O Hf Hf Hf O Hf O O O O O Hf O Hf O O O Ti O Tl O Tl O O O Tl Tl Ti Tl O Tl O", "tags": "110100111011100001001011010000100110001000000011011111000101111100111011111111111121212121222112112221222221222212122122121212212121112121111222111111111111111", "positions_angstrom": [[8.684, 8.277, 13.2], [5.663, 7.479, 9.54], [6.332, 1.3, 5.219], [6.287, 7.824, 10.973], [5.314, 8.679, 8.427], [4.929, 1.329, 6.073], [6.393, 1.37, 10.703], [8.481, 4.399, 10.502], [2.696, 2.5, 12.4], [9.841, 3.925, 6.946], [7.55, 5.518, 11.137], [8.146, 0.537, 14.24], [8.882, 8.109, 16.349], [1.359, 10.039, 5.466], [8.41, 9.022, 7.413], [3.289, 8.158, 5.646], [5.456, 6.79, 6.442], [10.071, 4.819, 10.555], [3.045, 9.826, 7.659], [9.927, 9.384, 6.984], [4.368, 6.552, 9.98], [8.284, 3.799, 7.408], [1.492, 3.215, 11.518], [9.52, 1.089, 14.888], [10.483, 0.13, 6.111], [-0.281, 7.586, 15.619], [7.74, 1.018, 5.994], [6.879, 6.454, 7.137], [4.402, 2.863, 6.153], [0.426, 1.409, 6.981], [3.985, 2.382, 11.341], [3.821, 6.833, 6.425], [3.861, 0.31, 5.383], [5.315, 5.896, 12.663], [8.044, 1.079, 12.754], [8.003, 7.577, 6.808], [0.567, 2.962, 7.372], [3.082, 6.84, 7.904], [0.931, 3.976, 10.216], [7.867, 2.301, 6.98], [8.279, 9.181, 9.005], [9.19, 0.723, 5.24], [6.716, 6.516, 8.756], [3.444, 5.372, 5.799], [4.472, 10.071, 8.432], [1.948, 3.514, 6.798], [8.107, 9.442, 14.123], [4.239, 0.082, 9.938], [2.856, 9.693, 6.028], [7.583, 7.116, 13.155], [8.336, 3.057, 11.345], [3.345, 5.725, 9.075], [8.976, 0.662, 10.386], [7.916, 1.509, 11.252], [8.104, 3.951, 9.0], [0.556, 2.949, 8.99], [3.469, 4.04, 6.748], [9.984, 7.617, 13.937], [7.447, 10.14, 6.775], [0.977, 8.55, 15.87], [6.593, 6.551, 12.015], [4.831, 10.704, 12.519], [3.526, 0.068, 13.569], [8.984, 8.815, 11.691], [3.98, 4.497, 8.253], [5.157, 0.792, 7.606], [2.01, 5.171, 9.8], [0.308, 9.176, 9.878], [4.869, 1.01, 11.132], [7.414, 4.981, 6.712], [9.326, 9.569, 10.267], [3.124, 9.025, 13.694], [8.307, 3.834, 18.377], [0.932, 3.248, 15.737], [6.73, 1.029, 19.662], [5.205, 3.122, 16.216], [-0.134, 2.906, 18.015], [4.532, 3.066, 20.055], [8.369, 7.682, 19.928], [-0.592, 0.398, 17.64], [4.89, 8.025, 20.168], [8.51, 2.698, 20.022], [1.393, 9.674, 23.753], [6.776, 5.084, 18.558], [1.391, 2.989, 22.228], [0.925, 4.723, 17.369], [4.89, 8.238, 22.233], [8.393, 9.169, 18.085], [3.141, 6.835, 21.747], [4.917, 0.326, 19.756], [8.393, 9.67, 23.758], [6.641, 9.357, 21.94], [1.39, 1.613, 23.7], [-0.161, 8.476, 18.387], [3.561, 2.035, 17.828], [3.143, 0.324, 23.325], [1.327, 9.6, 17.524], [2.98, 2.467, 15.884], [1.392, 6.864, 23.703], [-0.358, 9.357, 21.937], [-0.356, 6.836, 21.746], [6.997, 0.308, 17.597], [-0.359, 4.107, 21.935], [4.891, 2.99, 22.228], [6.642, 0.323, 23.326], [1.389, 4.422, 23.754], [6.64, 6.837, 21.747], [1.568, 5.972, 18.807], [3.14, 1.586, 21.744], [6.642, 5.573, 23.326], [-0.356, 1.585, 21.742], [8.392, 2.989, 22.227], [9.621, 5.345, 18.512], [4.893, 4.418, 23.757], [8.476, 0.005, 19.761], [3.141, 5.573, 23.328], [6.643, 1.585, 21.743], [6.398, 6.861, 19.501], [-0.358, 5.573, 23.325], [8.392, 6.86, 23.7], [-0.158, 1.44, 19.597], [3.142, 4.108, 21.939], [1.42, 8.034, 20.242], [8.392, 8.239, 22.232], [1.516, 0.264, 19.279], [3.145, 9.36, 21.936], [8.392, 1.609, 23.696], [0.173, 6.02, 15.964], [1.393, 8.24, 22.23], [3.22, 1.383, 19.675], [-0.358, 0.324, 23.324], [4.473, 5.84, 18.898], [3.132, 7.258, 19.47], [1.581, 0.9, 16.387], [4.891, 9.667, 23.762], [2.979, 8.601, 17.991], [8.392, 4.42, 23.755], [1.404, 2.643, 20.146], [4.726, 3.929, 18.25], [6.462, 2.617, 18.413], [-0.175, 6.928, 19.628], [4.893, 1.608, 23.695], [6.642, 4.108, 21.938], [4.889, 6.859, 23.702], [6.655, 1.95, 16.571], [2.335, 0.945, 12.764], [3.77, 6.743, 14.544], [6.679, 8.113, 18.051], [-0.503, 4.399, 13.986], [3.869, 0.887, 14.931], [8.211, 2.95, 16.529], [3.036, 3.286, 13.766], [5.111, 9.163, 16.448], [5.736, 3.594, 13.541], [-0.094, 1.713, 16.373], [1.678, 8.06, 12.036], [6.829, 1.037, 15.0], [0.329, 7.239, 8.55], [2.915, 4.318, 17.063]]}, "run_times": ["melt and quench of 2 cells with the learned potential PET-MAD, 64 runs (159 atoms): 1,997 to 5,311 s each on 4 vCPUs (AMD EPYC, Intel Xeon).", "r²SCAN relaxation, 125 runs (159 atoms): 112 to 1,273 s each on 16 vCPUs (AMD EPYC, Intel Xeon).", "HSE06 single point, 4 runs (159 atoms): 459 to 720 s each on 16 vCPUs (AMD EPYC)."]}